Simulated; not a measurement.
{"formula": "HfZrNiAs", "space_group": "P2_1/m", "property": "plasma frequency and Fermi velocity", "method": {"name": "r²SCAN", "program": "The DFT code and BoltzTraP2 26.3.1", "known_error": "In our tests on 28 metals, its plasma frequencies missed the measured ones by 13% in the median and were mostly too high, most of all in the magnets Fe and FeSn, at 1.7 and 2.6 times the measured."}, "notes": ["BoltzTraP2 interpolated the bands from 416 irreducible k-points. The sums over the Fermi surface are at 300 K, without spin–orbit coupling. The plasma frequency is Drude's, unscreened. All electrons are taken to have one mean free path λ, which isn't calculated. Correlations that make electrons heavier are left out."], "structure": {"cell": {"a": 5.278, "b": 3.683, "c": 7.578, "beta": 109.61}, "sites": [["Hf", "2e", 0.2298, 0.25, 0.4336], ["Zr", "2e", 0.7077, 0.25, 0.9217], ["Ni", "2e", 0.6396, 0.25, 0.3017], ["As", "2e", 0.1371, 0.25, 0.7889]], "relaxed_in": "r²SCAN", "starting_structure": "a calculated one from the Open Quantum Materials Database"}, "values": {"plasma_frequency_eV": 2.81, "rms_fermi_velocity_1e5_m_per_s": 3.35, "resistivity_times_mean_free_path_1e-16_ohm_m2": 22.9, "lowest_plasma_frequency_eV": 1.7, "highest_plasma_frequency_eV": 4.0, "resistivity_times_mean_free_path_along_best_axis_1e-16_ohm_m2": 12.4, "resistivity_times_mean_free_path_along_worst_axis_1e-16_ohm_m2": 51.8}, "ground_state": {"method": "r²SCAN", "program": "dft", "energy_above_hull_meV_per_atom": 3, "magnetic_order": "none"}, "notes_on_the_results": {"notes": ["The plasma frequency is 4.00 eV along b, 2.18 at 2° from the normal to the bc plane and 1.70 at 2° from c, with a root mean square of 2.81. On their own k-mesh, these sums have 0.47 states per eV and atom at the Fermi level.", "The resistivity times λ is 12.4 × 10⁻¹⁶ Ω m² along b, 32.4 normal to the bc plane and 51.8 along c, with a harmonic mean of 22.9."]}, "run_times": {"this_property": ["r²SCAN single point with band energies, 3 runs (8 atoms, 320 k-points): from 13 s (bands at 162 k-points) to 19 s (bands at 416 k-points) on 16 vCPUs (AMD EPYC), summing to 47 s.", "BoltzTraP2, band interpolation and Boltzmann transport, 2 runs (8 atoms, 6 bands): 2 s (162 irreducible k-points) and 3 s (416 irreducible k-points) on 4 vCPUs (AMD EPYC).", "Together these used 13 vCPU-minutes."]}}